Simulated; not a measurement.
{"formula": "V3Co", "space_group": "Pm-3n", "property": "lattice thermal conductivity", "of": {"temperature_K": 600}, "method": {"name": "the phonons' Boltzmann equation with three-phonon, four-phonon and isotope scattering but none by electrons, and wave-like tunnelling between branches, on forces from r²SCAN", "program": "The DFT code, phono3py 4.13 and FourPhonon 1.3, with our own scripts for the force constants", "known_error": "In our test on six metals, against the lattice's part in published calculations that have the electrons' scattering, three came within 15% and three were about 2 to 4 times too high, and four carbides and nitrides that we checked for their high values were 4 to 9 times too high."}, "notes": ["The conductivity is a mean over directions, for the perfect lattice as it is at 0 K, whether or not that survives to this temperature.", "The force constants were fitted to the forces in 62 randomly displaced supercells, without the long-range forces of Born charges, which need a gap.", "In r²SCAN the crystal has no gap, or one of under 0.1 eV. Heat that electrons carry, which is most of a good metal's, is left out, and so is their scattering of phonons. In our test, InAs, InSb and black phosphorus, whose calculated gaps are under 0.1 eV, came within 13% of their measured conductivities. Cu, TiC and θ-TaN came within 15% of the lattice's part in published calculations that have that scattering, but W was 4 times as high. Al was about 2 to 3.5 times as high as published even without it.", "The strongest bonds set the cubic forces' share, which says little of a loosely held atom.", "The carriers' medians are weighted by the heat that each mode carries, and that of the free path needn't be the product of the other two. These medians follow whichever modes still carry the heat, so more scattering can raise them.", "Branches are counted from the lowest at each wavevector.", "The phonons' mesh has 1,331 wavevectors, and a listed mode's share of the heat is that of all its equivalent wavevectors together. The modes nearest Γ also stand for the longer waves that the mesh misses, so their shares, and those of the lowest frequencies, depend on the mesh. The four-phonon rates are sampled at random, so the lifetime and share of a mode that is scattered mostly that way can be far off.", "Tunnelling between branches is in the conductivity, and is left out of the shares of the heat and of the medians. Tunnelling isn't calculated again for any figure in grains, with one isotope or without four-phonon scattering.", "The grains' walls are taken to scatter every phonon.", "The heat capacity and the diffusivity too are the vibrations' alone.", "The supercells' electrons are smeared by 0.2 eV, which weakens any anomaly that comes from the Fermi surface.", "Wavevectors q are in the reciprocal axes of the conventional cell."], "caution": "Some of these results are doubtful; see the notes after them.", "values": {"conductivity_W_per_m_K": 39, "isotopically_pure_conductivity_W_per_m_K": 39, "conductivity_in_100_nm_grains_W_per_m_K": 27, "lattice_thermal_diffusivity_mm2_per_s": 12, "isochoric_heat_capacity_MJ_per_m3_K": 3.28, "heat_carriers": {"median_free_path_nm": 32, "median_speed_km_per_s": 2.4, "median_lifetime_ps": 14, "percent_of_heat_capacity_that_carries_half_the_heat": 10}, "frequency_below_which_heat_is_carried_cm-1": {"50%": 168, "90%": 268}, "percent_of_heat_by_frequency_cm-1": {"0 to 50": 8, "50 to 100": 15, "100 to 150": 18, "150 to 200": 23, "200 to 250": 20, "250 to 300": 11, "over 300": 5}, "percent_of_heat_by_branch": {"1": 17, "2": 14, "3": 17, "4": 4, "5": 3, "6": 4, "7 to 24": 41}, "modes_that_carry_the_most_heat": [{"branch": 3, "at": "q = (1/11, 0, 0)", "equivalent_wavevectors": 6, "frequency_cm-1": 50, "speed_km_per_s": 7.6, "lifetime_ps": 44, "percent_of_heat": 2.3}, {"branch": 3, "at": "q = (1/11, 1/11, 0)", "equivalent_wavevectors": 12, "frequency_cm-1": 66, "speed_km_per_s": 7.0, "lifetime_ps": 28, "percent_of_heat": 2.2}, {"branch": 1, "at": "q = (1/11, 1/11, 0)", "equivalent_wavevectors": 12, "frequency_cm-1": 34, "speed_km_per_s": 3.6, "lifetime_ps": 87, "percent_of_heat": 1.8}, {"branch": 2, "at": "q = (1/11, 0, 0)", "equivalent_wavevectors": 6, "frequency_cm-1": 24, "speed_km_per_s": 3.7, "lifetime_ps": 140, "percent_of_heat": 1.8}, {"branch": 1, "at": "q = (1/11, 0, 0)", "equivalent_wavevectors": 6, "frequency_cm-1": 24, "speed_km_per_s": 3.7, "lifetime_ps": 140, "percent_of_heat": 1.8}, {"branch": 3, "at": "q = (2/11, 1/11, 0)", "equivalent_wavevectors": 24, "frequency_cm-1": 106, "speed_km_per_s": 6.9, "lifetime_ps": 12, "percent_of_heat": 1.4}, {"branch": 3, "at": "q = (2/11, 1/11, 1/11)", "equivalent_wavevectors": 24, "frequency_cm-1": 113, "speed_km_per_s": 6.6, "lifetime_ps": 12, "percent_of_heat": 1.3}, {"branch": 1, "at": "q = (2/11, 1/11, 0)", "equivalent_wavevectors": 24, "frequency_cm-1": 53, "speed_km_per_s": 3.6, "lifetime_ps": 39, "percent_of_heat": 1.2}], "heat_capacity_weighted_anharmonic_linewidth_percent_of_frequency": 0.25, "cubic_forces_at_classical_thermal_displacements_percent_of_harmonic": 13, "four_phonon_percent_of_heat_carrying_phonons_scattering": 19, "tunnelling_percent_of_conductivity": 2}, "structure": {"cell": {"a": 4.616}, "sites": [["V", "6c", 0.25, 0, 0.5], ["Co", "2a", 0, 0, 0]], "relaxed_in": "r²SCAN", "starting_structure": "a calculated one from the Materials Project"}, "ground_state": {"method": "r²SCAN", "program": "dft", "energy_above_hull_meV_per_atom": 0, "magnetic_order": "none"}, "notes_on_the_results": {"notes": ["Its phonons live so long that scattering by electrons, which is left out, may well dominate. So the conductivity may be several times too high, and fall too fast with temperature.", "The conductivity would be 36% higher without four-phonon scattering, and 7% lower in the relaxation-time approximation.", "Our own correction for the longest sound waves, which phono3py's mesh samples poorly, gives 5% of the conductivity.", "A separate calculation of its harmonic spectrum, by frozen waves, found no imaginary mode at its own wavevectors."]}, "run_times": {"this_property": ["Drawing of randomly displaced supercells: 1 s on 4 vCPUs (Intel Xeon).", "r²SCAN single point, 66 runs: from 17 s (24 atoms, 48 k-points) to 3.8 min (40 atoms, 54 k-points) on 16 vCPUs, summing to 75 min.", "phono3py and FourPhonon, phonon Boltzmann transport with three-phonon scattering and randomly sampled four-phonon processes, after a fit of force constants to given forces (8 atoms, 1,331 three-phonon q-points): 59 s on 16 vCPUs (AMD EPYC).", "Together these used 20 vCPU-hours."]}}